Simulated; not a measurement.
{"formula": "SrPd2As2", "space_group": "P4/mmm", "property": "electric field gradients and quadrupole couplings", "method": {"name": "r²SCAN", "program": "dft", "known_error": "In our tests on 74 crystals, 83 quadrupole couplings of various elements lay typically 10% from the measured ones, and within 25% four times in five, though small ones can be far off."}, "notes": ["The gradients are for atoms at rest. Vzz is the tensor's principal value of largest size. A coupling is the size of eQVzz/h, for the isotope's tabulated quadrupole moment Q (Stone, IAEA, INDC(NDS)-0833, 2021)."], "caution": "Some of these results are doubtful; see the notes after them.", "structure": {"cell": {"a": 4.293, "c": 5.492}, "sites": [["Sr", "1a", 0, 0, 0], ["Pd", "2e", 0, 0.5, 0.5], ["As", "2h", 0.5, 0.5, 0.244]], "relaxed_in": "r²SCAN", "starting_structure": "a calculated one from the Alexandria database"}, "values": {"sites": {"Sr": {"Vzz_1e21_V_per_m2": -1.73, "asymmetry": 0.0, "isotope": "87Sr", "quadrupole_coupling_size_MHz": 12.8, "highest_NQR_line_MHz": 2.13}, "Pd": {"Vzz_1e21_V_per_m2": null}, "As": {"Vzz_1e21_V_per_m2": 16.5, "asymmetry": 0.0, "Vzz_axis": "along c (towards a neighbouring As)", "isotope": "75As", "quadrupole_coupling_size_MHz": 124, "highest_NQR_line_MHz": 62.0}}}, "ground_state": {"method": "r²SCAN", "program": "dft", "energy_above_hull_meV_per_atom": 18, "magnetic_order": "none"}, "notes_on_the_results": {"notes": ["In 10²¹ V/m², Vzz comes out as +6.2 (asymmetry 0.32) at Pd. That isn't given as a value, since it's what is left of large parts that cancel, on which our codes have disagreed.", "By Löwdin's projections, As's p orbital along the axis of Vzz holds 1.00 electrons, and the two across it 1.30 each on average. These counts move charge from anions to cations, so they compare only between sites with like neighbours, and to about 0.03 electron. In our tests such counts followed large changes of a gradient, but not always those of about 10%.", "At Sr, a coarser mesh of k-points may change the gradient by up to a quarter, or by 0.04 × 10²¹ V/m² where it is small.", "The remaining notes are on the crystal's structure and ground state.", "Another structure of this formula, one from the Materials Project in space group I4/mmm, lies 17 meV per atom below the crystal."]}, "run_times": {"this_property": ["r²SCAN single point with electric field gradients, 2 runs (5 atoms): 11 s (1,936 k-points) and 19 s (3,920 k-points) on 4 vCPUs (AMD EPYC).", "r²SCAN single point (5 atoms, 864 k-points): 17 s on 4 vCPUs (Intel Xeon).", "Together these used 3.1 vCPU-minutes."]}}